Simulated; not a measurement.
{"fragment": "SiH2Br2", "formula": "SiH2Br2", "face": "Mo(321)", "about": "Part of a network of reactions for the thermal atomic layer deposition of Mo on itself. The slab was cut from the crystal at rev-vdW-DF2's lattice (a = 3.149 Å), and is 8.2 Å thick, with its lowest 45% of atoms held. It has narrow (110) terraces, between close-packed steps. In rev-vdW-DF2's tests of this slab with Cl, CO and an adatom, a finer k-mesh than the energies' moved an energy of adsorption by up to 0.02 eV (0.9%), a wider cell (where the site was the same) by 0.010 eV (0.5%), and more held layers by 0.007 eV (0.4%), where the percentages are of those energies' mean size.", "method": "Plane-wave PAW DFT. rev-vdW-DF2 made the structures and vibrations, from starts that learned potentials proposed, and r²SCAN+rVV10, optB88-vdW and RPBE are single points on those structures. optB88-vdW is close kin to rev-vdW-DF2, so their agreement shows little, and RPBE has no dispersion, so it binds large fragments too weakly. A star marks what is adsorbed. Each fragment is alone in its cell on a clean face, where a film that grows is crowded and rough. Energies are electronic, with no zero-point energy unless they say so. The slab is Mo66, with its lowest 30 atoms held, in a cell of 1.11 nm² by 27.5 Å, with a dipole correction. Its k-mesh is 2×2 shifted for structures and 3×3 for energies, which are extrapolated from a Gaussian smearing of 0.2 eV. Each energy had a search for lower electronic states. rev-vdW-DF2's also tested for a magnet, and the other methods have spin only where it found one. Free molecules and solids were relaxed in rev-vdW-DF2 too, in cells and meshes of their own, and each method has one cutoff for them and the slab. Atoms count as bonded within 1.22 times the sum of their covalent radii plus 0.1 Å, and hollows of different stacking aren't told apart. Wavenumbers are with the slab held still, so by the reduced mass the stretch of a bond to one of its atoms is too low, by up to about half where that atom is much the lighter.", "search": "The learned potential PET-MAD relaxed 112 starts, which were made by bringing the free molecule down onto the face, so a form that lies behind a barrier isn't among them. It then tried 64 changes to the lowest. Another learned potential relaxed 144 more starts. DFT relaxed 5 of the proposed structures.", "known_errors": ["Against 9 binding energies of H, O and small molecules on Ru, Rh and Ir, derived from measurements, the mean absolute error was 0.33 eV (29% of the mean size) in rev-vdW-DF2, 0.49 (43%) in r²SCAN+rVV10, 0.33 (29%) in optB88-vdW and 0.29 (25%) in RPBE. In rev-vdW-DF2, all of them were too strong. RPBE's error is mostly that of NH₃ and two alkanes, which it binds too weakly or not at all. In rev-vdW-DF2, 7 differences between them of over 0.2 eV (0.61 on average) were 25% off, and 100% had the right sign. So rev-vdW-DF2 missed our pass mark (0.2 eV and 25%, with differences under 50% off and 85% right in sign). Trends between faces are barely tested. No measured case had a halogen, a precursor or a large ligand, or was on Mo or a compound.", "A random 75 early fragments were searched again, about three times as hard and from another seed. In rev-vdW-DF2 that found a state over 0.1 eV lower (3% of a mean formation energy) in 6 of them, by at most 0.8 eV. The larger ones among them had had about 50 to 65 starts on PET-MAD, where later ones have 112."], "first_starts_that_became_something_else_on_PET-MAD": {"SiH* + 2 Br* + H*": 50, "2 Br* + 2 H* + Si*": 17, "SiBr* + Br* + 2 H*": 16, "SiHBr* + Br* + H*": 12, "others": 3}, "adsorption_energy_eV": {"reaction": "SiH2Br2(g) → SiH2Br2*", "rev-vdW-DF2": -1.02, "r²SCAN+rVV10": -1.14, "optB88-vdW": -1.06, "RPBE": -0.03, "range": "1.11 eV, 137% of their mean size (0.12 eV without RPBE)", "signs": "too near zero to tell"}, "formation_energy_eV": {"reaction": "2 HBr(g) + SiH4(g) → SiH2Br2* + 2 H2(g)", "rev-vdW-DF2": -2.54, "r²SCAN+rVV10": -2.74, "optB88-vdW": -2.62, "RPBE": -1.42, "range": "1.32 eV, 57% of their mean size (0.20 eV without RPBE)", "signs": "agree"}, "desorption": {"about": "Whole, by detailed balance with an ideal gas, assuming that every collision sticks with no barrier, on 15 sites a nm². It may react sooner. The adsorbate's atoms vibrate harmonically on a rigid slab, with imaginary modes and those under 50 cm⁻¹ raised to that, which understates the entropy of what is loosely bound.", "°C": [200, 300, 400], "rev-vdW-DF2_zero_point_change_on_adsorbing_eV": -0.03, "free_energy_of_adsorption_at_10_Pa_eV": {"rev-vdW-DF2": [0.2, 0.44, 0.68], "r²SCAN+rVV10": [0.07, 0.32, 0.56], "optB88-vdW": [0.16, 0.4, 0.65]}, "log10_rate_constant_per_s": {"rev-vdW-DF2": [5.9, 7.6, 8.8], "r²SCAN+rVV10": [4.6, 6.5, 7.9], "optB88-vdW": [5.5, 7.3, 8.5], "range": [1.3, 1.1, 0.9]}, "unbound_at_this_structure_or_too_weakly_bound_for_a_rate_in": ["RPBE"]}, "in_rev-vdW-DF2": {"bonded": "Br to 1 Mo (×2)", "bonds_to_the_slab_Å": {"Br1–Mo(s)": [2.75], "Br5–Mo(s)": [2.75]}, "own_bonds_Å": {"Br1–Si2": 2.28, "Si2–H3": 1.49, "Si2–H4": 1.5, "Si2–Br5": 2.29}, "bader_charge_e": -0.13, "bader_charges_e": {"Br1": -0.65, "Si2": 2.4, "H3": -0.62, "H4": -0.61, "Br5": -0.65}, "work_function_eV": {"clean": 4.45, "with_it": 3.81}, "d_band_centre_of_the_bonded_atoms_when_clean_eV": -0.15, "largest_move_of_a_slab_atom_Å": 0.13, "wavenumbers_cm-1": "20 26 29 75 83 86 111 302 353 445 568 684 773 2009 2143", "poses_and_their_eV_above_it_on_the_structures_mesh": [["Br to 1 Mo (×2)", 0.0], ["Br to 2 Mo; Br to 1 Mo", 0.12]], "structure_Å": "Br1 0.00 0.00 2.62; Si2 -0.67 2.17 2.85; H3 -0.39 2.57 4.26; H4 -0.07 3.00 1.75; Br5 -2.95 2.14 2.57; Mo(s) -0.72 -0.75 0.08; Mo(s) -2.80 1.13 0.01"}, "doubts": ["Some of these results are doubtful; see the notes after them."], "notes_on_the_results": {"doubts": ["In DFT 2 of its 5 starts didn't stay whole, and the lowest of those became SiH* + 2 Br* + H*, so this minimum may be a high and short-lived one, whose energy is no guide to how strongly the face binds it."]}, "run_times": ["a search for a fragment's poses with the learned potential PET-MAD (71 atoms): 585 s on 16 vCPUs (AMD EPYC).", "relaxations with a learned potential, and not DFT (71 atoms): 35 s on one shared H100.", "rev-vdW-DF2 relaxation of a slab, 6 runs (66 to 71 atoms): 29 to 563 s each on 16 vCPUs (AMD EPYC, Intel Xeon).", "rev-vdW-DF2 single point on a slab, with a search for lower electronic states, 3 runs (66 to 71 atoms): 27 to 326 s each on 16 vCPUs (AMD EPYC).", "r²SCAN+rVV10 single point on a slab, with a search for lower electronic states, 2 runs (66 to 71 atoms): 185 to 565 s each on 16 vCPUs (AMD EPYC, Intel Xeon).", "optB88-vdW single point on a slab, with a search for lower electronic states, 2 runs (66 to 71 atoms): 40 to 56 s each on 16 vCPUs (AMD EPYC).", "RPBE single point on a slab, with a search for lower electronic states, 2 runs (66 to 71 atoms): 35 to 91 s each on 16 vCPUs (AMD EPYC, Intel Xeon).", "rev-vdW-DF2 force constants of an adsorbate by finite differences in the DFT code (71 atoms): 757 s on 16 vCPUs (Intel Xeon)."]}